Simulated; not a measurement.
{"formula": "NaAgZnF4", "space_group": "Imma", "property": "point defect", "of": {"defect": "Na on Ag's site"}, "method": {"name": "DD-RSH-CAM supercell at one k-point, with the atoms held where r²SCAN left them after a search in PBEsol, and corrected for its size", "program": "VASP 6.6.1, with our DFT code for the band gap and the permittivities, and pydefect 0.10.1 for the correction"}, "notes": ["Charges from +2 to −2 were calculated, in a supercell of 84 atoms whose images lie 11.3 Å apart. There, at one mean-value k-point, away from Γ, VASP relaxed 15 defect structures with PBEsol, and then, with r²SCAN, the best at each charge that the defect held. A relaxation stops, often at its first step in the second functional, once it is predicted to gain under 4 meV more in the first or 8 meV in the second, and that gain is counted. One that runs out of steps may have up to 50 meV left. The size correction (after Kumagai and Oba) uses a static permittivity of 5.4 to 6.9 by axis.", "An electron that might trap itself beside it wasn't sought. Only the nearest neighbours are listed, so longer bonds may be left out.", "In our tests on seven alkali halides, DD-RSH-CAM's gap was within 0.45 eV of the measured one in five, and 0.8 and 1.3 eV too wide in the two fluorides. So this gap may be too wide, and levels may lie nearer one edge or both than is given.", "The remaining notes are on the crystal's structure and ground state.", "r²SCAN puts Cu's and Ag's filled d levels too high, so such a compound's gap is typically 1 to 2 eV too narrow, and can close."], "caution": "Some of these results are doubtful; see the notes after them.", "values": {"host_band_gap_eV": 7.43, "stable_charges": null, "transition_levels": [{"charges": "+1/0", "above_valence_band_eV": null, "below_conduction_band_eV": null}]}, "structure": {"cell": {"a": 6.292, "b": 6.698, "c": 9.392}, "sites": [["Na", "4a", 0, 0, 0], ["Ag", "4e", 0, 0.25, 0.6296], ["Zn", "4c", 0.25, 0.25, 0.25], ["F", "8h", 0, 0.0468, 0.244], ["F", "8i", 0.2338, 0.25, 0.0404]], "relaxed_in": "r²SCAN", "starting_structure": "a calculated one from the Alexandria database"}, "ground_state": {"method": "r²SCAN", "program": "our DFT code", "energy_above_hull_meV_per_atom": 48, "magnetic_order": "none"}, "notes_on_the_results": {"notes": ["VASP then ran DD-RSH-CAM on two of the defect's structures and on the perfect cell, with the atoms held. Those are the states that were stable in r²SCAN or might become so, and the hybrid hasn't tested any other charge. The valence-band top is the perfect cell's highest level, moved by r²SCAN's step from its k-point to the true top, and the gap of 7.4 eV is DD-RSH-CAM's by our DFT code. DD-RSH-CAM's share of exact exchange falls from 100% at short range to 42% at long range, which is the inverse of the crystal's electronic permittivity, and is half way between at 0.3 Å.", "The study in r²SCAN has these doubts. A hole traps itself beside it by 1.18 eV, and in the perfect crystal by 1.15 eV, so the defect hardly binds it, and the energy and levels at a charge of +1 aren't counted. The hybrid ran only on its structures, so a level beside a charge of +1 isn't settled here either.", "As the Fermi level rises through the gap, the defect's charge seems to go from +1 to 0. (+1/0) isn't settled, and came out 1.84 eV above the valence-band top and 5.59 eV below the conduction-band bottom. No negative state was found to be stable in the gap.", "Counting from the valence-band top, the study from r²SCAN's energies, in HSE06's gap of 3.8 eV, has (+1/0) at 1.18 eV. That puts (+1/0) 2.60 eV below HSE06's conduction-band bottom. That study's energy at a charge of +1 isn't plain r²SCAN's, whose self-interaction tends to spread a carrier. The trapped hole's energy is taken from its orbital, as calculated in the same structure without that carrier. Not all of that study's levels are settled.", "At a charge of 0, it has 4 F at 2.18 to 2.27 Å, where Ag had 4 F at 2.31 Å. At a charge of +1, with one unpaired electron and 77% of the atoms' spin on one Ag, it has 4 F at 2.18 to 2.30 Å, where Ag had 4 F at 2.31 Å.", "At a charge of +1, DD-RSH-CAM leaves a force of 0.9 eV/Å, net of any in the perfect cell, on an atom, so that state might gain up to some tenths of an eV by relaxing. With self-interaction taken out, the study in r²SCAN traps a hole 1.18 eV from the valence-band top, at a charge of +1. Methods can differ by half an eV or more on such a carrier, even on one structure."], "on_the_method": {"known_error": "This sort of defect wasn't checked systematically, but donors' levels deeper than 0.1 eV were 0.4 eV from measured ones on average, and anion vacancies' 0.2 eV."}}, "run_times": {"this_property": ["Our DFT code, r²SCAN DFPT permittivity and Born charges with their ground state (14 atoms, 72 k-points, further k-points of its own for the field's response): 29 s on 16 vCPUs (Intel Xeon).", "Our DFT code, RPA@r²SCAN dielectric matrix at one q-point with its ground state (14 atoms, 4 k-points, 826 empty bands, 150 eV screening cutoff): 11 s on 16 vCPUs (AMD EPYC).", "Our DFT code, DD-RSH-CAM single point (14 atoms, 48 k-points): 21 s on 16 vCPUs (AMD EPYC).", "Our DFT code, DD-RSH-CAM's screened stand-in single point with band energies (14 atoms, 48 k-points, bands at 1 k-point): 56 s on 16 vCPUs (Intel Xeon).", "Our DFT code, r²SCAN single point (14 atoms, 48 k-points): 10 s on 4 vCPUs (Intel Xeon).", "Our DFT code, HSE06 single point with band energies (14 atoms, 48 k-points, bands at 1 k-point): 52 s on 16 vCPUs (Intel Xeon).", "Our DFT code, r²SCAN single point with band energies (14 atoms, 5×5×5 k-mesh, bands at 4 k-points): 16 s on 4 vCPUs (Intel Xeon).", "Our DFT code, r²SCAN DFPT Γ-point phonons, permittivity and Born charges with their ground state (14 atoms, 72 k-points, further k-points of its own for the field's response): 79 s on 16 vCPUs (Intel Xeon).", "pydefect, finite-size charge corrections, 17 runs: 1 to 3 s each on 4 vCPUs (AMD EPYC), summing to 35 s.", "Its runs, timed or not, include those on the perfect crystal, and the semilocal search for the defect's structures."]}}